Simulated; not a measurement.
{"formula": "AuRu(PO4)2", "space_group": "P-1", "property": "Bader charges", "method": {"name": "r²SCAN, with Bader's analysis of the density", "program": "our DFT code", "known_error": "In our tests on over 100 crystals, our DFT code's and VASP's mean charges of an element differed by 0.01 e in the median, and by about 0.3 e at most, in perchlorates, where our DFT code's match a calculation with all the electrons."}, "notes": ["Sites are numbered by element in the order of the structure's list, and are given only where an element's atoms differ by 0.05 e or more.", "A Bader charge is not an oxidation state: in a salt it's usually smaller, and in an alloy it also counts how the atoms share the space.", "Our own script averages the atoms' charges, and gives any maximum of the density on a bond between two like atoms of a non-metal or metalloid to those atoms.", "The values leave out spin–orbit coupling.", "The remaining notes are on the crystal's structure and ground state.", "The magnetic orders were compared without spin–orbit coupling, which is strong on Ru, and can change which is lowest.", "r²SCAN can choose the wrong magnetic order, or give one to a crystal that really has none."], "caution": "The crystal's structure or ground state is in some doubt; see the notes after the results.", "structure": {"cell": {"a": 4.694, "b": 4.998, "c": 7.328, "alpha": 81.32, "beta": 87, "gamma": 64.5}, "sites": [["Au", "1a", 0, 0, 0], ["Ru", "1b", 0, 0, 0.5], ["P", "2i", 0.3524, 0.3135, 0.712], ["O", "2i", 0.2253, 0.2243, 0.5542], ["O", "2i", 0.2278, 0.2586, 0.9016], ["O", "2i", 0.2771, 0.8756, 0.2825], ["O", "2i", 0.2886, 0.6448, 0.6674]], "relaxed_in": "r²SCAN", "starting_structure": "a calculated one from the Alexandria database"}, "values": {"mean_charges_e": {"Au": 1.04, "Ru": 2.07, "P": 3.87, "O": -1.36}, "charges_of_unlike_sites_e": {"O1": -1.36, "O2": -1.39, "O3": -1.3, "O4": -1.38}, "mean_basin_volumes_Å3": {"Au": 22.0, "Ru": 10.4, "P": 2.9, "O": 14.1}}, "ground_state": {"method": "r²SCAN", "program": "our DFT code", "energy_above_hull_meV_per_atom": 60, "magnetic_order": "antiferromagnetic"}, "notes_on_the_results": {"notes": ["The remaining notes are on the crystal's structure and ground state.", "The crystal's relaxation began in space group C2/m with 12 atoms in the primitive cell, and didn't keep that symmetry.", "Against the structure on which the magnetic orders were first compared, the lowest one's relaxation strains the crystal by up to 7.1% and shifts atoms by up to 0.40 Å.", "Without a U, the gap in r²SCAN of a compound with moments on an open d shell can be several times too narrow."]}, "run_times": {"this_property": ["Our DFT code, r²SCAN single point with Bader charges (24 atoms, 294 k-points, spin-polarised): 84 s on 16 vCPUs (AMD EPYC)."]}}